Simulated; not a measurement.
{"formula": "MgAl2O4", "space_group": "Fd-3m", "property": "core-level shift in X-ray photoemission", "of": {"line": "Al 2p", "reference": "aluminium, in space group 225"}, "method": {"name": "r²SCAN without spin–orbit coupling, with a core electron taken out of one atom in a supercell of 112 atoms, and the valence electrons relaxed (ΔSCF). Our own script subtracts the reference crystal's result", "program": "VASP 6.6.1, with our DFT code and pydefect 0.10.1 for a charged supercell's images", "known_error": "In our tests on 16 lines of oxides with a gap, 11 shifts were 0.4 to 1.5 eV above the measured ones, by 1.1 on average, and the others, which were Ti's and those of the narrow-gap Bi₂O₂Se, were up to 0.8 below them."}, "notes": ["The hole leaves the supercell charged. The screening part includes a correction of +0.70 eV for its periodic images, with the electrons' permittivity of 2.9 that our DFT code gives in r²SCAN.", "Where Al is bonded to oxygen or fluorine, as here, its line is less sure than usual. In our tests on oxides, a second code's shifts differed from VASP's by 0.3 to 0.5 eV.", "Counted from the valence band's top, as the known error's measurements of such crystals are too, a shift tells as much of that top as of the atom's charge. Counted from the Fermi level, as most spectra are, the line would lie higher by up to that top's real distance from the conduction band. The top is r²SCAN's, whose error differs between kinds of state, so a small shift between two crystals with unlike tops may be the functional's.", "A positive shift is a higher binding energy than the reference's. The initial-state part is from the level's depth in the ground state, and the screening part is positive where the hole is screened less well than in the reference. Satellites, vibrations and surfaces are left out.", "The level's depth is from the crystal's own cell, and the screening part from two runs of the supercell with the same settings, with the hole and without. There the hole's atom is a species of its own, and the others may have softer PAW files.", "The reference was calculated at its measured structure.", "The remaining notes are on the crystal's structure and ground state.", "The gap in r²SCAN is typically 20 to 30% too narrow, by our tests."], "values": {"binding_energy_from_the_valence_band_top_eV": 71.56, "binding_energy_shift_eV": -1.14, "initial_state_part_eV": -3.65, "screening_part_eV": 2.51, "counted_from": "the valence band's top", "reference_counted_from": "the Fermi level"}, "structure": {"origin_choice": 2, "cell": {"a": 8.085}, "sites": [["Mg", "8a", 0.125, 0.125, 0.125], ["Al", "16d", 0.5, 0.5, 0.5], ["O", "32e", 0.2636, 0.2636, 0.2636]], "relaxed_in": "r²SCAN", "starting_structure": "a measured one from the Crystallography Open Database"}, "ground_state": {"method": "r²SCAN", "program": "our DFT code", "energy_above_hull_meV_per_atom": 0, "magnetic_order": "none"}, "run_times": {"this_property": ["Our DFT code, r²SCAN DFPT permittivity and Born charges with their ground state (14 atoms, 4×4×4 k-mesh, 4×4×4 k-mesh for the density and further k-points of its own for the field's response): 11 s on 4 vCPUs (AMD EPYC).", "pydefect, image-charge correction: 2 s on 4 vCPUs (AMD EPYC).", "Its runs, timed or not, include those on its reference."]}}